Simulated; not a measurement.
{"formula": "CuInTe2", "space_group": "I-42d", "property": "relaxed structure and ground state", "method": {"name": "PBE+D3", "program": "dft", "in_general": "The crystal is relaxed with density functional theory in a plane-wave PAW code, using PBE+D3, with spin. That is PBE, a GGA functional, with the D3(BJ) correction for dispersion forces. DFT starts from a learned potential's guess (PET-MAD or PET-OMat) where that lies near the starting structure, and from the starting structure too where the guess goes far. A few collinear magnetic orders are tried wherever a moment survives, and the relaxation keeps the starting symmetry unless such an order lowers it. All this is at 0 K, for perfectly ordered crystals, without zero-point energy, spin–orbit coupling or a Hubbard U.", "caveats": ["Spin–orbit coupling, which is left out, may narrow or close this gap. In our tests on 257 tellurides, pooled over methods from PBE and r²SCAN to hybrids and G₀W₀, it took 0.2 eV off the gap in the median, and up to 0.6."]}, "values": {"volume_Å3_per_atom": 29.89, "density_g_per_cm3": 6.02, "formation_energy_eV_per_atom": -0.178, "band_gap_eV": 0.09, "least_direct_gap_eV": 0.09, "magnetic_order": "none"}, "structure": {"cell": {"a": 6.202, "c": 12.433}, "sites": [["Cu", "4a", 0, 0, 0], ["In", "4b", 0, 0, 0.5], ["Te", "8d", 0.214, 0.25, 0.125]], "relaxed_in": "PBE+D3", "starting_structure": "a measured one from the Crystallography Open Database", "before_relaxation": {"space_group": "I-42d", "cell": {"a": 6.167, "c": 12.34}, "sites": [["Cu", "4a", 0, 0, 0], ["In", "4b", 0, 0, 0.5], ["Te", "8d", 0.225, 0.25, 0.125]]}}, "measured": ["Measured at an unlisted temperature: a = 6.167 Å and c = 12.340 Å (Hahn et al., Zeitschrift für anorganische und allgemeine Chemie 271, 153, 1953; COD 1542207). The relaxed volume is 1.9% larger. In the measured cell, the relaxed fractional coordinates put every atom within 0.07 Å of its measured place."], "notes_on_the_results": {"notes": ["Relaxed CuInTe₂: space group I-42d, 8 atoms in the primitive cell, 29.89 Å³ per atom, 6.02 g/cm³", "Neighbours: Cu has 4 Te at 2.57 Å [CuTe₄ tetrahedron, angles 105 to 112°]. In has 4 Te at 2.82 Å [InTe₄ tetrahedron]. Te has 2 Cu at 2.57 Å (118° apart) and 2 In at 2.82 Å.", "Formation energy: −0.178 eV per atom, from fcc Cu (space group Fm-3m), fcc In (space group Fm-3m, not its usual form) and trigonal Te (space group P3_121).", "Magnetism: no moments. No lower state came from starting with parallel spins.", "Band gap (PBE+D3): 0.09 eV, direct, at Γ. Spin–orbit coupling, which is left out, may narrow or close this gap. In our tests on 257 tellurides, pooled over methods from PBE and r²SCAN to hybrids and G₀W₀, it took 0.2 eV off the gap in the median, and up to 0.6."]}, "run_times": {"this_calculation": ["PBE+D3 single point, 5 runs (8 atoms): from 6 s (147 k-points, light settings) to 21 s (147 k-points, spin-polarised, light settings) on 4 vCPUs (Intel Xeon), summing to 67 s.", "PBE+D3 relaxation (8 atoms, 147 k-points, 4 steps): 34 s on 4 vCPUs (Intel Xeon).", "PBE+D3 single point with band energies, 3 runs (8 atoms, 200 k-points): from 9 s (bands at 3 k-points) to 82 s (bands at 99 k-points) on 4 vCPUs (Intel Xeon), summing to 1.7 min.", "s-dftd3, D3 dispersion energies at several volumes (8 atoms): 1 s on 4 vCPUs (AMD EPYC).", "Together these used 14 vCPU-minutes."]}}